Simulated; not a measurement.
{"step": "O–H → H on another O, sought towards the channel's middle, in a cell of charge +1", "site": "one of the stack's own O atoms", "place": "4.2 Å into the amorphous InGaZnO₄ from interface 1, amorphous InGaZnO₄ under amorphous SiO₂", "stack": "amorphous SiO₂ on amorphous InGaZnO₄", "series": ["a proton's hop in amorphous InGaZnO₄, towards the channel's middle, in a stack of amorphous SiO₂ on amorphous InGaZnO₄, by its depth at interface 1, amorphous InGaZnO₄ under amorphous SiO₂"], "model": "The clean cell has 245 atoms and is 11.0 × 11.0 Å in the plane. It repeats 14 Å of amorphous InGaZnO₄ and 12 Å of amorphous SiO₂, with no vacuum. The periodic stack has 14 Å of amorphous InGaZnO₄ and 12 Å of amorphous SiO₂, with two abrupt interfaces and no hydrogen. Both glasses were melted and quenched together, with walls to keep their cations from mixing, on the learned potential NEP89, and then annealed on the learned potential PET-MAD, while a restraint kept the layers from polarising along the normal. This one was chosen from 8 that r²SCAN relaxed, by their energies, gaps, built-in fields and odd coordinations. r²SCAN aged it by keeping whichever of 644 local disturbances lowered it, and relaxed its atoms and its period at a fixed area. The disorder of so small a cell leaves a built-in field of about 0.6 V/nm in the amorphous SiO₂, in r²SCAN. It is one model of many possible local structures.", "method": "Plane-wave PAW DFT in our DFT code, with waves that fade out about a cutoff of 510 eV and end at 561, the one k-point (¼, ¼, ¼) and 0.01 eV of Gaussian smearing. A model of springs sketched routes for this step, with its possible partners and the sides from which they meet. A learned potential followed those, and proposed 3 routes. The meta-GGA r²SCAN took a single point at each one's top, and relaxed the ends of the lowest 2, with all atoms free in a fixed lattice. It ran a climbing-image nudged elastic band of five inner images on 1 of them. The screened hybrid HSE06 then relaxed that route's ends and band again. The values in the double range-separated hybrid HISS are single points on HSE06's structures. A charge's periodic images are removed by this study's own solution of Komsa and Pasquarello's model for layered dielectrics. A band edge is the bulk's in the same functional, lined up by the potential in its layer. Every functional's start, top and end were solved with a search for lower electronic states. This is one step at one site of one model, and another mechanism can be lower. The energies have no vibrations, tunnelling or temperature.", "known_errors": "Against 10 measured activation energies of H₂'s reaction with dangling bonds and of the H's loss, with zero-point terms, HSE06 was 0.35 eV off on average (16% of their size). That missed our marks, but beat predicting no change between like cases. The others' mean misses were: HISS 0.36 eV (17%), r²SCAN 0.39 eV (18%). At the Si and Ge of a channel, its barriers counted from H₂ in the gas were on average 0.33 eV too low (21%), and its energies to free an H atom 0.48 eV too high (18%). Some of the measured barriers count from H₂ dissolved in the oxide, which could move that first error by 0.1 eV (6%) either way. Those are all in Si, SiGe, SiC or SiO₂, and no other material's, passivant's or step's energy was checked. In 162 cases drawn at random, a wider search from another seed found a top over 0.1 eV lower in r²SCAN for 11, by up to 1.05 eV (65% of its barrier). In 124 cases, VASP's r²SCAN barrier on the same structures differed by 0.01 eV on average (0.9%).", "notes": ["In r²SCAN another route's start, with the reactants placed otherwise, lies 0.44 eV under this one's, so the barrier from there is that much higher.", "The two paths differ in whether Zn44–O89 changes, so some of the functionals' spread may come from that."], "conventions": "The reaction energy is the end's less the start's. Each is this route's own local minimum, with the reactants or the products side by side, and their lowest form can lie well under it. Atoms keep their numbers in the clean stack, but for added ones and the site's own H, which follow those, and z runs across the layers. Each near atom is given in one periodic image, so a bond may cross the cell's edge. An IAO charge is an atom's charge in our DFT code's intrinsic atomic orbitals. This thin cell's gap is wider than the bulk's, so it can hold a carrier on atoms that it would leave in a thick layer.", "bonds_in_HSE06": {"broken": ["Ga16–O68", "Zn44–O89", "Zn48–O231", "O128–H246"], "formed": ["Ga7–O68", "Ga16–O128", "O231–H246"]}, "barrier_eV": {"HSE06": 0.34, "HISS": 0.4, "r²SCAN": 0.31}, "reverse_barrier_eV": {"HSE06": 0.35, "HISS": 0.44, "r²SCAN": 0.31}, "reaction_energy_eV": {"HSE06": -0.01, "HISS": -0.05, "r²SCAN": 0.0}, "agreement_of_the_functionals": {"spread_of_the_barrier": "0.09 eV, or 26% of HSE06's barrier", "all_give_the_reaction_energy_one_sign": true}, "paths": {"HSE06": {"distance_along_it_angstrom": [0.0, 0.82, 1.34, 1.83, 2.31, 2.84, 3.39], "uncorrected_energy_eV": [0.0, 0.34, 0.3, 0.22, 0.13, 0.02, -0.01], "lengths_angstrom": {"Ga7–O68": [2.82, 2.84, 2.78, 2.67, 2.57, 2.45, 2.3], "Ga16–O68": [1.92, 1.92, 2.03, 2.33, 2.66, 2.91, 3.04], "Ga16–O128": [2.78, 2.63, 2.29, 1.98, 1.88, 1.85, 1.84], "Zn44–O89": [2.2, 2.21, 2.24, 2.28, 2.33, 2.41, 2.53], "Zn48–O231": [2.01, 2.12, 2.17, 2.19, 2.22, 2.27, 2.34], "O128–H246": [0.98, 1.33, 1.63, 1.86, 2.09, 2.39, 2.58], "O231–H246": [1.76, 1.12, 1.0, 0.97, 0.97, 0.97, 0.97]}}, "r²SCAN": {"distance_along_it_angstrom": [0.0, 0.45, 0.92, 1.52, 2.15, 2.74, 3.37], "uncorrected_energy_eV": [0.0, 0.05, 0.31, 0.22, 0.14, 0.04, -0.01], "lengths_angstrom": {"Ga7–O68": [2.82, 2.82, 2.82, 2.74, 2.55, 2.37, 2.21], "Ga16–O68": [1.93, 1.93, 1.94, 2.1, 2.47, 2.78, 2.98], "Ga16–O128": [2.73, 2.63, 2.53, 2.13, 1.92, 1.86, 1.84], "Zn48–O231": [2.01, 2.03, 2.12, 2.17, 2.21, 2.28, 2.37], "O128–H246": [0.99, 1.01, 1.33, 1.71, 2.01, 2.31, 2.56], "O231–H246": [1.76, 1.62, 1.13, 0.99, 0.97, 0.97, 0.97]}}}, "hydrogen's_vibrations_in_r²SCAN": {"moving_atoms_with_all_others_held": ["H246"], "harmonic_modes_per_cm": {"start": [987, 1087, 3118], "top": [288, 1258, 1643], "end": [646, 958, 3530]}, "note": "The top's unstable mode needs atoms that are held here, so it isn't among these, and the top's zero-point term keeps a mode too many.", "zero_point_energy_to_add_eV": {"barrier": {"H": -0.124, "D": -0.088}, "reverse_barrier": {"H": -0.121, "D": -0.085}, "reaction_energy": {"H": -0.004, "D": -0.003}}}, "rates": {"about": "Estimates as (kT/h) exp(−barrier/kT), with any zero-point term above, and with no entropy or tunnelling. They are for atoms that already lie as at that end, so the supply of a reactant isn't in them. A barrier under 0.15 eV has none, nor has a path with no top between its ends, or an end that is held or that lies over a dip. The isotope ratio is from the harmonic partition functions of the modes above. An error of 0.1 eV is a factor of 18 at 125 °C, and of 6 at 400 °C.", "forward at 125 °C": {"log10_per_second": {"HSE06": 10.2, "HISS": 9.4, "r²SCAN": 10.6}, "spread_in_decades": 1.2, "rate_over_that_with_D_for_every_moving_H": 2.5}, "forward at 400 °C": {"log10_per_second": {"HSE06": 11.5, "HISS": 11.1, "r²SCAN": 11.8}, "spread_in_decades": 0.7, "rate_over_that_with_D_for_every_moving_H": 1.6}, "reverse at 125 °C": {"log10_per_second": {"HSE06": 10.0, "HISS": 8.9, "r²SCAN": 10.5}, "spread_in_decades": 1.6, "rate_over_that_with_D_for_every_moving_H": 2.6}, "reverse at 400 °C": {"log10_per_second": {"HSE06": 11.4, "HISS": 10.8, "r²SCAN": 11.7}, "spread_in_decades": 0.9, "rate_over_that_with_D_for_every_moving_H": 1.7}}, "electrons_in_HSE06": {"gap of amorphous InGaZnO₄, eV": 2.62, "start": {"iao_charges": {"H246": 0.36, "O128": -0.76, "O231": -0.95}}, "top": {"iao_charges": {"H246": 0.35, "O128": -0.83, "O231": -0.85}}, "end": {"iao_charges": {"H246": 0.37, "O128": -0.82, "O231": -0.77}}}, "ends_in_HSE06": {"start": [{"atom": "H246", "bonds_angstrom": {"O128": 0.984}}, {"atom": "O128", "bonds_angstrom": {"H246": 0.984, "In37": 2.099, "In32": 2.214}, "bond_angles_degrees": [101.1, 106.2, 129.9]}, {"atom": "O231", "bonds_angstrom": {"Ga16": 1.896, "Zn48": 2.014, "In27": 2.157}, "bond_angles_degrees": [86.4, 111.8, 144.4]}], "end": [{"atom": "H246", "bonds_angstrom": {"O231": 0.967}}, {"atom": "O128", "bonds_angstrom": {"Ga16": 1.838, "In37": 2.079, "In32": 2.187}, "bond_angles_degrees": [113.9, 116.8, 126.3]}, {"atom": "O231", "bonds_angstrom": {"H246": 0.967, "Ga16": 1.948, "In27": 2.221}, "bond_angles_degrees": [100.2, 104.6, 144.6]}]}, "near_atoms_in_HSE06_angstrom": {"start": {"H246": [-0.3, -0.23, 0.46], "O231": [0.57, 0.17, -1.02], "O128": [-0.63, -0.75, 1.23], "Ga16": [0.27, -1.69, -1.22], "In37": [0.86, -0.33, 2.66], "Zn48": [2.5, -0.32, -0.7], "O214": [1.73, -2.11, -0.15], "Ga9": [-0.78, 2.45, 1.1], "In27": [0.38, 2.09, -1.97], "O62": [-1.46, -2.15, -1.27], "In32": [-2.82, -0.42, 1.32], "O188": [0.15, 1.69, 2.48], "O121": [-1.4, 2.72, -0.74], "O221": [0.94, 3.11, 0.09], "O79": [-2.53, 1.66, 1.34], "O237": [-3.31, 0.08, -0.79], "O225": [-1.37, 0.77, -3.1], "Zn58": [2.84, 2.56, -0.02], "O78": [3.76, 0.86, 0.1], "O125": [3.0, -0.25, -2.6], "Zn54": [-1.77, -3.42, 0.15], "O68": [0.81, -2.85, -2.66], "O205": [-3.17, -2.41, 1.21], "O61": [-1.17, -3.84, 2.09], "Ga7": [2.73, -3.54, -0.7], "O89": [-0.21, 4.07, -2.75], "Zn44": [0.34, 3.46, -4.79]}, "top, those over 0.1 Å from the start": {"H246": [0.0, 0.0, 0.0], "O128": [-0.57, -0.59, 1.05], "Ga16": [0.25, -1.79, -1.14], "In37": [0.8, -0.28, 2.55], "Zn48": [2.59, -0.43, -0.68], "In32": [-2.7, -0.42, 1.31], "O125": [2.89, -0.26, -2.6]}, "end, those over 0.1 Å from the start": {"H246": [0.77, 0.89, 0.12], "O231": [0.7, 0.46, -0.74], "O128": [-0.62, -0.91, 1.32], "Ga16": [0.06, -1.33, -0.34], "Zn48": [2.81, -0.53, -0.75], "In27": [0.4, 2.24, -2.04], "O62": [-1.26, -2.1, -1.3], "In32": [-2.75, -0.45, 1.43], "O225": [-1.23, 0.83, -3.02], "O125": [2.8, -0.24, -2.65], "Zn54": [-1.87, -3.45, 0.06], "O68": [1.04, -3.14, -2.58], "O61": [-1.24, -3.91, 2.09], "Ga7": [2.51, -3.54, -0.87], "Zn44": [0.35, 3.39, -5.05]}}, "run_times": ["r²SCAN relaxation in our DFT code (245 atoms): 102 s on 16 vCPUs (AMD EPYC).", "r²SCAN single point with a search for lower states in our DFT code, 4 runs (245 to 246 atoms): 126 to 164 s each on 16 vCPUs (AMD EPYC).", "sketches of the reaction's routes from a model of springs: 3 s on 2 vCPUs (AMD EPYC).", "searches for saddles and their ends with a learned potential, and not DFT (246 atoms): 16 s on one shared H100.", "r²SCAN single point in our DFT code, 3 runs (246 atoms): 34 to 40 s each on 16 vCPUs (AMD EPYC).", "r²SCAN relaxation of a reaction's end in our DFT code, 4 runs (246 atoms): 78 to 130 s each on 16 vCPUs (AMD EPYC, Intel Xeon).", "r²SCAN elastic band in our DFT code (246 atoms): 716 s on 16 vCPUs (AMD EPYC).", "HSE06 relaxation in our DFT code (245 atoms): 22 s on one H200.", "HSE06 single point with a search for lower states in our DFT code, 2 runs (245 to 246 atoms): 37 to 39 s each on one H200.", "HSE06 relaxation of a reaction's end in our DFT code (246 atoms): 15 s on one H100.", "HSE06 relaxation of a reaction's end in our DFT code (246 atoms): 20 s on one H200.", "HSE06 elastic band in our DFT code (246 atoms): 90 s on one H200.", "HSE06 single point with a search for lower states in our DFT code, 2 runs (246 atoms): 36 to 37 s each on one H100.", "HISS single point with a search for lower states in our DFT code (246 atoms): 56 s on one H100.", "HISS single point with a search for lower states in our DFT code, 3 runs (245 to 246 atoms): 52 to 61 s each on one H200.", "r²SCAN displacements of hydrogen in our DFT code, 3 runs (246 atoms): 137 to 240 s each on 16 vCPUs (AMD EPYC, Intel Xeon)."]}